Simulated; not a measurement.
{"formula": "BaMn2(PO4)2", "space_group": "C2", "property": "Bader charges", "method": {"name": "r²SCAN+U (U = 1.7 eV on Mn), with Bader's analysis of the density", "program": "our DFT code", "known_error": "In our tests on over 100 crystals, our DFT code's and VASP's mean charges of an element differed by 0.01 e in the median, and by about 0.3 e at most, in perchlorates, where our DFT code's match a calculation with all the electrons."}, "notes": ["A Bader charge is not an oxidation state: in a salt it's usually smaller, and in an alloy it also counts how the atoms share the space.", "Our own script averages the atoms' charges, and gives any maximum of the density on a bond between two like atoms of a non-metal or metalloid to those atoms.", "The remaining notes are on the crystal's structure and ground state.", "In our tests on oxides of divalent Mn or Ni, the gap in r²SCAN with a U was mostly too narrow, by up to 1.8 eV.", "r²SCAN+U can choose the wrong magnetic order, or give one to a crystal that really has none."], "caution": "The crystal's structure or ground state is in some doubt; see the notes after the results.", "structure": {"cell": {"a": 9.191, "b": 5.163, "c": 25.044, "beta": 90.12}, "sites": [["Ba", "2a", 0, 0, 0], ["Ba", "4c", -0.0097, 0.9151, 0.666], ["Mn", "4c", 0.1214, 0.4799, 0.1136], ["Mn", "4c", 0.2041, 0.389, 0.4468], ["Mn", "4c", 0.1838, 0.3773, 0.7778], ["P", "4c", 0.1523, 0.4351, 0.2477], ["P", "4c", 0.1365, 0.4436, 0.5797], ["P", "4c", 0.1788, 0.4538, 0.9114], ["O", "4c", 0.0218, 0.5172, 0.4067], ["O", "4c", 0.004, 0.5025, 0.7347], ["O", "4c", 0.051, 0.553, 0.9455], ["O", "4c", 0.1146, 0.4451, 0.8543], ["O", "4c", 0.1677, 0.14, 0.2504], ["O", "4c", 0.1501, 0.1488, 0.5849], ["O", "4c", 0.1842, 0.124, 0.0847], ["O", "4c", 0.1786, 0.5385, 0.523], ["O", "4c", 0.1854, 0.5416, 0.1911], ["O", "4c", 0.222, 0.1809, 0.9311], ["O", "4c", 0.2599, 0.5825, 0.2841], ["O", "4c", 0.2613, 0.0965, 0.3828]], "relaxed_in": "r²SCAN+U (U = 1.7 eV on Mn)", "starting_structure": "a calculated one from the Open Quantum Materials Database"}, "values": {"mean_charges_e": {"Ba": 1.71, "Mn": 1.57, "P": 3.86, "O": -1.57}, "mean_basin_volumes_Å3": {"Ba": 25.4, "Mn": 12.2, "P": 2.8, "O": 17.1}}, "ground_state": {"method": "r²SCAN+U", "program": "our DFT code", "energy_above_hull_meV_per_atom": 8, "magnetic_order": "ferrimagnetic"}, "notes_on_the_results": {"notes": ["The basins leave out 3% of the cell, where the density is under 0.001 electrons per bohr³.", "The remaining notes are on the crystal's structure and ground state.", "The crystal lies 8 meV per atom above another structure of this formula, one from our own calculations in space group R-3.", "Its opposed Mn moments are equal, as in an antiferromagnet, and it counts as ferrimagnetic only because no symmetry relates their sites.", "In rougher runs, whose k-points may differ, another magnetic order lies only 2.6 meV per Mn above the one that is given, and has a gap in r²SCAN+U that is about 0.3 eV narrower."]}, "run_times": {"this_property": ["Our DFT code, r²SCAN+U single point with Bader charges (39 atoms, 80 k-points, spin-polarised): 5.6 min on 16 vCPUs (Intel Xeon)."]}}